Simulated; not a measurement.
{"formula": "CaCd2Sb2", "space_group": "P-3m1", "property": "Seebeck coefficient against doping and temperature", "of": {"carriers": "holes"}, "method": {"name": "Boltzmann equation at a constant relaxation time, on r²SCAN's bands with spin–orbit coupling and without rVV10", "program": "The DFT code and BoltzTraP2 26.3.1", "known_error": "In our tests on 18 doped crystals with gaps under 1 eV in r²SCAN, it missed 76 measured coefficients by 24 μV/K in the median, and nine in ten by under 100."}, "notes": ["BoltzTraP2 interpolated the bands from 297 k-points that symmetry leaves distinct, and misses further points near the edges by about 1 meV.", "Each mass is that of one parabolic band with as many holes and the same conductivity or Seebeck coefficient. Those are of the holes alone, and count the undoped crystal's own among them.", "The values without an axis are for grains of all orientations side by side.", "While one sign of carrier conducts, the coefficient depends on how the relaxation time changes with energy, and not on its length. The second set of values has scattering in proportion to the density of states, which in doped crystals missed measurements by more, nearly always falling short, and sometimes had the wrong sign.", "Doping only moves the Fermi level in the static crystal's bands, which is crude at 10²¹ per cm³. Phonon drag and polarons are left out, and whether the crystal can be so doped or so heated isn't calculated.", "The remaining notes are on the crystal's structure and ground state.", "Without spin–orbit coupling, a narrow gap in r²SCAN+rVV10 of a compound of Sb, Te, Hg or Tl can be too wide as well as too narrow.", "With spin–orbit coupling a gap in r²SCAN+rVV10 is usually too narrow, so it needn't be nearer the real one than the gap without."], "caution": "Some of these results are doubtful; see the notes after them.", "structure": {"cell": {"a": 4.656, "c": 7.568}, "sites": [["Ca", "1a", 0, 0, 0], ["Cd", "2d", "1/3", "2/3", 0.3706], ["Sb", "2d", "1/3", "2/3", 0.7633]], "relaxed_in": "r²SCAN+rVV10", "starting_structure": "a measured one from the Crystallography Open Database"}, "values": {"net_doping_per_cm3": [1e+18, 1e+19, 1e+20, 1e+21], "seebeck_coefficient_microvolt_per_K": {"300 K": [287, 144, 85, null], "600 K": [183, 274, 141, null], "900 K": [-91, 180, 182, null]}, "seebeck_coefficient_with_scattering_by_density_of_states_microvolt_per_K": {"300 K": [201, 34, 50, null], "600 K": [216, 141, 72, null], "900 K": [52, 151, 99, null]}, "seebeck_coefficient_by_axis_microvolt_per_K": {"a": {"300 K": [273, 122, 84, null], "600 K": [111, 252, 140, null], "900 K": [-170, 119, 180, null]}, "c": {"300 K": [366, 221, 87, null], "600 K": [430, 323, 144, null], "900 K": [255, 326, 185, null]}}, "conductivity_over_relaxation_time_1e18_per_ohm_m_s": {"300 K": [0.13, 0.95, 6.6, null], "600 K": [0.13, 0.78, 6.7, null], "900 K": [0.78, 0.99, 6.6, null]}, "conductivity_over_relaxation_time_by_axis_1e18_per_ohm_m_s": {"a": {"300 K": [0.16, 1.1, 6.0, null], "600 K": [0.16, 0.81, 6.2, null], "900 K": [0.95, 1.0, 6.2, null]}, "c": {"300 K": [0.059, 0.63, 7.9, null], "600 K": [0.092, 0.72, 7.7, null], "900 K": [0.43, 0.88, 7.4, null]}}, "undoped_seebeck_coefficient_microvolt_per_K": {"300 K": -157, "600 K": -159, "900 K": -132}, "undoped_seebeck_coefficient_with_scattering_by_density_of_states_microvolt_per_K": {"300 K": 194, "600 K": 61, "900 K": 28}, "undoped_seebeck_coefficient_by_axis_microvolt_per_K": {"a": {"300 K": -204, "600 K": -233, "900 K": -206}, "c": {"300 K": 309, "600 K": 286, "900 K": 228}}, "undoped_conductivity_over_relaxation_time_1e18_per_ohm_m_s": {"300 K": 0.0012, "600 K": 0.12, "900 K": 0.8}, "undoped_conductivity_over_relaxation_time_by_axis_1e18_per_ohm_m_s": {"a": {"300 K": 0.0016, "600 K": 0.15, "900 K": 0.99}, "c": {"300 K": 0.00032, "600 K": 0.05, "900 K": 0.41}}, "undoped_carriers_of_each_sign_per_cm3": {"300 K": 3600000000000000.0, "600 K": 5.4e+17, "900 K": 4.3e+18}, "fermi_level_below_the_valence_band_top_eV": {"300 K": [-0.02, 0.06, 0.19, null], "600 K": [-0.11, 0.0, 0.17, null], "900 K": [-0.14, -0.07, 0.14, null]}, "conductivity_mass_in_electron_masses": {"300 K": [0.22, 0.3, 0.43, null], "600 K": [0.34, 0.36, 0.42, null], "900 K": [0.4, 0.4, 0.43, null]}, "seebeck_mass_in_electron_masses": {"300 K": [0.2, 0.27, 0.64, null], "600 K": [0.38, 0.43, 0.6, null], "900 K": [0.51, 0.53, 0.6, null]}, "highest_power_factor_over_relaxation_time_1e10_W_per_m_K2_s": {"300 K": 4.8, "600 K": 14, "900 K": 24}, "doping_at_that_power_factor_per_cm3": {"300 K": 1e+20, "600 K": 1e+20, "900 K": 2e+20}, "seebeck_coefficient_at_that_power_factor_microvolt_per_K": {"300 K": 84, "600 K": 123, "900 K": 133}, "with_a_coefficient_of_at_least_100_microvolt_per_K": {"highest_power_factor_over_relaxation_time_1e10_W_per_m_K2_s": {"300 K": 4.5}, "doping_at_that_power_factor_per_cm3": {"300 K": 7e+19}, "seebeck_coefficient_at_that_power_factor_microvolt_per_K": {"300 K": 100}}, "gap_of_these_bands_eV": 0.36}, "ground_state": {"method": "r²SCAN+rVV10", "program": "dft", "energy_above_hull_meV_per_atom": 0, "magnetic_order": "none"}, "notes_on_the_results": {"notes": ["The undoped crystal's own electrons and holes change the coefficient by 10 μV/K or more up to 10¹⁸ per cm³ at 600 K and up to 10¹⁹ at 900 K, and the second set's often at heavier doping and lower temperature too. Those values, of which some even have their sign reversed, hang on the gap, and on giving electrons and holes the same relaxation time. r²SCAN usually makes a gap too narrow. HSE06 gives these bands a gap of 0.56 eV.", "The bands have a gap of 0.36 eV, against a gap of 0.57 eV without spin–orbit coupling.", "Within 0.3 eV of their top, the valence bands have maxima at Γ (one valley) and at Γ (one valley, 0.18 eV lower).", "The undoped values hang on the gap, and the coefficient above all on the assumption that electrons and holes have the same relaxation time. At 300, 600 and 900 K the two sets disagree even in its sign, so the bands alone don't settle it. At 300 K they hold only for a perfect crystal, since a real one's defects can outnumber so few carriers.", "A null Seebeck coefficient at one doping is where the Fermi level would lie over 0.5 eV beyond the gap, which wasn't calculated.", "The highest power factor is sought among the dopings of 10¹⁷ to 10²¹ per cm³ that give the coefficient the carriers' own sign, and leave the Fermi level within 0.5 eV of the gap. At 300 K its coefficient is under 100 μV/K in size, so the carriers' own conduction of heat would leave a poor thermoelectric."]}, "run_times": {"this_property": ["r²SCAN single point, 2 runs (5 atoms): 6 s (75 k-points) and 8 s (320 k-points) on 4 vCPUs (AMD EPYC).", "r²SCAN single point with band energies, 4 runs (5 atoms, 196 k-points): from 6 s (bands at 12 k-points) to 10 s (bands at 118 k-points) on 4 vCPUs (AMD EPYC), summing to 30 s.", "r²SCAN+SOC single point with band energies, 4 runs (5 atoms, 196 k-points): from 9 s (bands at 40 k-points) to 23 s (bands at 138 k-points) on 16 vCPUs (Intel Xeon), summing to 58 s.", "BoltzTraP2, band interpolation and Boltzmann transport (5 atoms, 6 bands, 297 irreducible k-points): 18 s on 4 vCPUs (AMD EPYC).", "BoltzTraP2, band interpolation and search for valleys (5 atoms, 6 bands, 297 irreducible k-points): 15 s on 4 vCPUs (AMD EPYC).", "Together these used 21 vCPU-minutes."]}}